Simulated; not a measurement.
{"formula": "Sc6MoO12", "space_group": "R-3", "property": "band gap under pressure", "method": {"name": "r²SCAN, from cells of slightly less and more volume with the shape and atoms relaxed, at 0 K", "program": "dft", "known_error": "In our tests of r²SCAN on nine mostly stiff crystals without moments, the gap's dE/d ln V was on average 1.0 eV from the measured one and its dE/dP 7 meV per GPa, though a soft crystal's error per GPa can be many times that."}, "notes": ["The remaining notes are on the crystal's structure and ground state.", "The gap in r²SCAN is typically 20 to 30% too narrow, by our tests."], "caution": "Some of these results are doubtful; see the notes after them.", "values": {"gap_slope_with_pressure_meV_per_GPa": 2.5, "gap_slope_with_log_volume_eV": -0.45, "least_direct_gap_slope_with_log_volume_eV": null, "hydrostatic_bulk_modulus_GPa": 179}, "structure": {"cell": {"a": 9.228, "c": 8.729}, "sites": [["Sc", "18f", 0.0336, 0.2504, 0.6391], ["Mo", "3a", 0, 0, 0], ["O", "18f", 0.0251, 0.185, 0.8798], ["O", "18f", 0.0245, 0.217, 0.3946]], "relaxed_in": "r²SCAN", "starting_structure": "a calculated one from the Alexandria database"}, "ground_state": {"method": "r²SCAN", "program": "dft", "energy_above_hull_meV_per_atom": 9, "band_gap_eV": 2.81, "magnetic_order": "none"}, "notes_on_the_results": {"notes": ["With 2% less and more volume (steps of 0.02 in ln V), and the shape and atoms relaxed, the pressure changes by +3.74 and −3.43 GPa, which is a bulk modulus of 179 GPa. Each 1% of volume changes a by 0.35% and c by 0.30%.", "The r²SCAN gap changes by +10 meV when squeezed and by −8 meV when stretched, so dE/d ln V is −0.45 eV and dE/dP is 2.5 meV per GPa.", "The least direct gap changes by +15 meV when squeezed and by −30 meV when stretched. Those make no single slope. The squeezed side alone gives a dE/d ln V of −0.76 eV and the stretched side −1.52, and neither counts as a result.", "A slope of under 1 eV in the volume is within the method's error, so even its sign is unsure."]}, "run_times": {"this_property": ["r²SCAN relaxation in a fixed cell, 5 runs (19 atoms, 160 k-points): from 10 s (1 step) to 52 s (7 steps) on 16 vCPUs, summing to 2.0 min.", "r²SCAN single point with band energies, 3 runs (19 atoms, 54 k-points, bands at 40 k-points): 12 to 13 s each on 4 vCPUs (AMD EPYC), summing to 37 s.", "Together these used 34 vCPU-minutes."]}}